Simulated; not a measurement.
{"formula": "C13H10O4S2", "space_group": "P2_1/m", "property": "electric field gradients and quadrupole couplings", "method": {"name": "r²SCAN+rVV10", "program": "dft", "known_error": "In our tests on 74 crystals, 83 quadrupole couplings of various elements lay typically 10% from the measured ones, and within 25% four times in five, though small ones can be far off."}, "notes": ["The gradients are for atoms at rest. Vzz is the tensor's principal value of largest size. A coupling is the size of eQVzz/h, for the isotope's tabulated quadrupole moment Q (Stone, IAEA, INDC(NDS)-0833, 2021). A site's number counts its element's sites in the structure's order.", "Our tests had no ²H. Where water or a CH₃, NH₃ or NH₄ group turns, a measured coupling is an average, and can be far smaller.", "The remaining notes are on the crystal's structure and ground state.", "In a crystal of molecules, the gap in r²SCAN+rVV10 was typically 35 to 45% narrower than by G₀W₀ in our tests."], "caution": "Some of these results are doubtful; see the notes after them.", "structure": {"cell": {"a": 7.293, "b": 6.633, "c": 12.275, "beta": 90.66}, "sites": [["C", "2e", -0.0019, 0.25, 0.307], ["C", "2e", 0.0051, 0.25, 0.4252], ["C", "2e", 0.0879, 0.25, 0.647], ["C", "2e", 0.1564, 0.25, 0.1422], ["C", "2e", 0.1662, 0.25, 0.2561], ["C", "2e", 0.187, 0.25, 0.4638], ["C", "2e", 0.2322, 0.25, 0.5731], ["C", "2e", 0.4535, 0.25, 0.8793], ["C", "2e", 0.659, 0.25, 0.8737], ["C", "2e", 0.8631, 0.25, 0.4994], ["C", "2e", 0.9068, 0.25, 0.6101], ["C", "2e", 0.9148, 0.25, 0.9937], ["C", "2e", 0.976, 0.25, 0.1073], ["H", "2e", 0.1152, 0.25, 0.7339], ["H", "2e", 0.2706, 0.25, 0.0867], ["H", "2e", 0.3738, 0.25, 0.6004], ["H", "2e", 0.3977, 0.25, 0.7966], ["H", "2e", 0.7215, 0.25, 0.4716], ["H", "2e", 0.7963, 0.25, 0.6681], ["H", "4f", 0.2884, 0.6169, 0.1677], ["H", "4f", 0.4022, 0.1159, 0.9206], ["O", "2e", 0.0184, 0.25, 0.9169], ["O", "2e", 0.7311, 0.25, 0.9845], ["O", "4f", 0.4477, 0.0642, 0.3509], ["S", "2e", 0.3441, 0.25, 0.3543], ["S", "2e", 0.8231, 0.25, 0.2142]], "relaxed_in": "r²SCAN+rVV10", "starting_structure": "a measured one from the Crystallography Open Database"}, "values": {"sites": {"C1": {"Vzz_1e21_V_per_m2": -2.23, "asymmetry": 0.38}, "C2": {"Vzz_1e21_V_per_m2": 2.08, "asymmetry": 0.79}, "C3": {"Vzz_1e21_V_per_m2": 3.17, "asymmetry": 0.14}, "C4": {"Vzz_1e21_V_per_m2": 2.36, "asymmetry": 0.31}, "C5": {"Vzz_1e21_V_per_m2": -1.27, "asymmetry": 0.41}, "C6": {"Vzz_1e21_V_per_m2": -2.09, "asymmetry": 0.17}, "C7": {"Vzz_1e21_V_per_m2": 3.14, "asymmetry": 0.24}, "C8": {"Vzz_1e21_V_per_m2": 0.68, "asymmetry": 0.13}, "C9": {"Vzz_1e21_V_per_m2": 5.11, "asymmetry": 0.05}, "C10": {"Vzz_1e21_V_per_m2": 2.95, "asymmetry": 0.2}, "C11": {"Vzz_1e21_V_per_m2": 3.34, "asymmetry": 0.06}, "C12": {"Vzz_1e21_V_per_m2": -2.96, "asymmetry": 0.93}, "C13": {"Vzz_1e21_V_per_m2": -1.66, "asymmetry": 0.94}, "H1": {"Vzz_1e21_V_per_m2": 2.8, "asymmetry": 0.06, "isotope": "2H", "quadrupole_coupling_size_MHz": 0.193, "highest_NQR_line_MHz": 0.148}, "H2": {"Vzz_1e21_V_per_m2": 2.89, "asymmetry": 0.04, "isotope": "2H", "quadrupole_coupling_size_MHz": 0.2, "highest_NQR_line_MHz": 0.152}, "H3": {"Vzz_1e21_V_per_m2": 2.84, "asymmetry": 0.08, "isotope": "2H", "quadrupole_coupling_size_MHz": 0.196, "highest_NQR_line_MHz": 0.151}, "H4": {"Vzz_1e21_V_per_m2": 2.86, "asymmetry": 0.03, "isotope": "2H", "quadrupole_coupling_size_MHz": 0.198, "highest_NQR_line_MHz": 0.15}, "H5": {"Vzz_1e21_V_per_m2": 2.85, "asymmetry": 0.07, "isotope": "2H", "quadrupole_coupling_size_MHz": 0.197, "highest_NQR_line_MHz": 0.151}, "H6": {"Vzz_1e21_V_per_m2": 2.91, "asymmetry": 0.05, "isotope": "2H", "quadrupole_coupling_size_MHz": 0.201, "highest_NQR_line_MHz": 0.153}, "H7": {"Vzz_1e21_V_per_m2": 2.7, "asymmetry": 0.08, "isotope": "2H", "quadrupole_coupling_size_MHz": 0.187, "highest_NQR_line_MHz": 0.144}, "H8": {"Vzz_1e21_V_per_m2": 2.79, "asymmetry": 0.02, "isotope": "2H", "quadrupole_coupling_size_MHz": 0.193, "highest_NQR_line_MHz": 0.146}, "O1": {"Vzz_1e21_V_per_m2": -14.4, "asymmetry": 0.09, "Vzz_axis": "at 90° to its shortest bond (to C)", "isotope": "17O", "quadrupole_coupling_size_MHz": 8.89, "highest_NQR_line_MHz": 2.66}, "O2": {"Vzz_1e21_V_per_m2": 14.9, "asymmetry": 0.45, "Vzz_axis": "at 33° to its shortest bond (to C)", "isotope": "17O", "quadrupole_coupling_size_MHz": 9.21, "highest_NQR_line_MHz": 2.66}, "O3": {"Vzz_1e21_V_per_m2": 11.9, "asymmetry": 0.06, "Vzz_axis": "towards a neighbouring S", "isotope": "17O", "quadrupole_coupling_size_MHz": 7.35, "highest_NQR_line_MHz": 2.2}, "S1": {"Vzz_1e21_V_per_m2": 1.06, "asymmetry": 0.76, "isotope": "33S", "quadrupole_coupling_size_MHz": 1.79, "highest_NQR_line_MHz": 0.975}, "S2": {"Vzz_1e21_V_per_m2": 16.5, "asymmetry": 0.47, "isotope": "33S", "quadrupole_coupling_size_MHz": 27.8, "highest_NQR_line_MHz": 14.4}}}, "ground_state": {"method": "r²SCAN+rVV10", "program": "dft", "energy_above_hull_meV_per_atom": 246, "magnetic_order": "none"}, "notes_on_the_results": {"notes": ["By Löwdin's projections, O1's p orbital along the axis of Vzz holds 1.81 electrons, and the two across it 1.48 each on average; O2's p orbital along the axis of Vzz holds 1.28 electrons, and the two across it 1.71 each on average; O3's p orbital along the axis of Vzz holds 1.45 electrons, and the two across it 1.75 each on average. These counts move charge from anions to cations, so they compare only between sites with like neighbours, and to about 0.03 electron. In our tests such counts followed large changes of a gradient, but not always those of about 10%.", "Where the asymmetry is near 1, Vzz's sign and axis say little."]}, "run_times": {"this_property": ["r²SCAN+rVV10 single point with electric field gradients (58 atoms, 64 k-points): 19 s on 16 vCPUs (AMD EPYC).", "r²SCAN+rVV10 single point (58 atoms, 64 k-points): 31 s on 16 vCPUs (AMD EPYC).", "Together these used 13 vCPU-minutes."]}}